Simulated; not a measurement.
{"formula": "Mg3TiO2(BO3)2", "space_group": "Pmc2_1", "property": "Seebeck coefficient against doping and temperature", "of": {"carriers": "holes"}, "method": {"name": "Boltzmann equation at a constant relaxation time, on HSE06's bands with spin–orbit coupling, as our own script fitted them to its levels and r²SCAN's", "program": "The DFT code and BoltzTraP2 26.3.1", "known_error": "In our only tests with gaps over 1 eV in r²SCAN, on three oxides and TiCoSb, whose gaps reach 2.2 eV, it fell short of all 14 measured coefficients, typically by a third. Our checks add no k-points between the lines that a note describes, so a value can occasionally be off by several times what they show, above all where many bands cross near an edge, as in a supercell."}, "notes": ["Each mass is that of one parabolic band with as many holes and the same conductivity or Seebeck coefficient.", "The values without an axis are for grains of all orientations side by side.", "While one sign of carrier conducts, the coefficient depends on how the relaxation time changes with energy, and not on its length. The second set of values has scattering in proportion to the density of states, which in doped crystals missed measurements by more, nearly always falling short, and sometimes had the wrong sign.", "Doping only moves the Fermi level in the static crystal's bands, which is crude at 10²¹ per cm³. Phonon drag and polarons are left out, and whether the crystal can be so doped or so heated isn't calculated.", "The remaining notes are on the crystal's structure and ground state.", "The gap in r²SCAN is typically 20 to 30% too narrow, by our tests."], "caution": "Some of these results are doubtful; see the notes after them.", "values": {"net_doping_per_cm3": [1e+18, 1e+19, 1e+20, 1e+21], "seebeck_coefficient_microvolt_per_K": {"300 K": [788, 590, 393, 202], "600 K": [834, 636, 437, 237], "900 K": [850, 651, 452, 252]}, "seebeck_coefficient_with_scattering_by_density_of_states_microvolt_per_K": {"300 K": [728, 530, 335, 167], "600 K": [830, 632, 434, 241], "900 K": [864, 665, 467, 270]}, "seebeck_coefficient_by_axis_microvolt_per_K": {"a": {"300 K": [798, 600, 402, 209], "600 K": [837, 638, 440, 239], "900 K": [848, 649, 450, 249]}, "b": {"300 K": [777, 579, 383, 198], "600 K": [834, 636, 438, 238], "900 K": [851, 653, 454, 254]}, "c": {"300 K": [797, 598, 400, 199], "600 K": [829, 630, 432, 230], "900 K": [850, 651, 452, 252]}}, "conductivity_over_relaxation_time_1e18_per_ohm_m_s": {"300 K": [0.0029, 0.029, 0.29, 2.7], "600 K": [0.0022, 0.022, 0.22, 2.1], "900 K": [0.0018, 0.018, 0.18, 1.7]}, "conductivity_over_relaxation_time_by_axis_1e18_per_ohm_m_s": {"a": {"300 K": [0.0026, 0.026, 0.26, 2.5], "600 K": [0.0021, 0.021, 0.21, 2.0], "900 K": [0.0017, 0.017, 0.17, 1.7]}, "b": {"300 K": [0.0041, 0.041, 0.4, 3.6], "600 K": [0.003, 0.03, 0.3, 2.8], "900 K": [0.0025, 0.025, 0.24, 2.4]}, "c": {"300 K": [0.002, 0.02, 0.2, 1.9], "600 K": [0.0015, 0.015, 0.15, 1.4], "900 K": [0.0012, 0.012, 0.12, 1.2]}}, "fermi_level_below_the_valence_band_top_eV": {"300 K": [-0.17, -0.11, -0.05, 0.01], "600 K": [-0.4, -0.28, -0.16, -0.04], "900 K": [-0.64, -0.46, -0.28, -0.1]}, "conductivity_mass_in_electron_masses": {"300 K": [9.7, 9.7, 9.8, 11], "600 K": [13, 13, 13, 13], "900 K": [16, 16, 16, 16]}, "seebeck_mass_in_electron_masses": {"300 K": [9.8, 9.8, 9.8, 9.7], "600 K": [7.0, 7.0, 6.9, 6.6], "900 K": [5.3, 5.3, 5.2, 4.9]}, "highest_power_factor_over_relaxation_time_1e10_W_per_m_K2_s": {"300 K": 11, "600 K": 12, "900 K": 11}, "doping_at_that_power_factor_per_cm3": {"300 K": 1e+21, "600 K": 1e+21, "900 K": 1e+21}, "seebeck_coefficient_at_that_power_factor_microvolt_per_K": {"300 K": 202, "600 K": 237, "900 K": 252}, "gap_of_these_bands_eV": 4.15}, "structure": {"cell": {"a": 3.091, "b": 9.391, "c": 9.288}, "sites": [["Mg", "2a", 0, 0.0697, 0], ["Mg", "2a", 0, 0.3205, 0.4737], ["Mg", "2b", 0.5, 0.4355, 0.2045], ["Ti", "2b", 0.5, 0.184, 0.7091], ["B", "2a", 0, 0.3808, 0.9302], ["B", "2b", 0.5, 0.121, 0.2728], ["O", "2a", 0, 0.1299, 0.6026], ["O", "2a", 0, 0.2464, 0.8582], ["O", "2a", 0, 0.3833, 0.0746], ["O", "2a", 0, 0.4971, 0.3496], ["O", "2b", 0.5, 0.007, 0.8521], ["O", "2b", 0.5, 0.1114, 0.1278], ["O", "2b", 0.5, 0.2501, 0.3427], ["O", "2b", 0.5, 0.3555, 0.6241]], "relaxed_in": "r²SCAN", "starting_structure": "a calculated one from the Materials Project"}, "ground_state": {"method": "r²SCAN", "program": "dft", "energy_above_hull_meV_per_atom": 10, "magnetic_order": "none"}, "notes_on_the_results": {"notes": ["The holes are so heavy that they may hop rather than move in bands, which the calculation assumes.", "The bands are r²SCAN's, corrected by a fit to HSE06's own levels at 38 k-points. Near the edges the fit misses a point that is left out of it by about 2 meV, on average.", "The bands have a gap of 4.15 eV, against a gap of 2.81 eV in r²SCAN with spin–orbit coupling.", "Within 0.3 eV of their top, the valence bands have maxima at Γ (one valley) and at the zone-boundary point k = (0, 0, 0.5) (one valley, 0.03 eV lower). Here k is in the reciprocal axes of the conventional cell. Valleys with a barrier of under 15 meV between them count as one. Where two bands cross, the interpolation can make the crossing look like a valley.", "The sums count the calculated bands' states within 1.2 eV of the band edges, with BoltzTraP2's limit on the Fermi function's argument (fd._FD_XMAX) set to 60. For the second set, our script finds the mean squared velocity at each energy in bins of 0.005 meV, on up to eight randomly shifted k-meshes.", "BoltzTraP2 interpolated the bands from 294 k-points that symmetry leaves distinct, and misses further points near the edges by about 1 meV. The crystal's lattice planes lie up to 9.4 Å apart, so each k-point near a band edge was put on a line of 12 across the zone, at right angles to those planes. As a check, the sums were repeated with lines of half as many, and with a Fourier series that is smoother from one line to the next, each time with other random shifts. That changes the given tables of Seebeck coefficients and conductivities by 1% or less, with a coefficient's size taken as at least 86 μV/K and at most 500.", "The highest power factor is sought among the dopings of 10¹⁷ to 10²¹ per cm³ that give the coefficient the carriers' own sign, and leave the Fermi level within 0.5 eV of the gap. At 300, 600 and 900 K it is still rising at one of those limits."]}, "run_times": {"this_property": ["r²SCAN+SOC single point with band energies, 4 runs (28 atoms, 32 k-points): from 20 s (bands at 36 k-points) to 89 s (bands at 44 k-points) on 16 vCPUs, summing to 3.2 min.", "Gaussian-process model of a hybrid's correction to the bands, 3 runs: 1 to 2 s each on 4 vCPUs (AMD EPYC), summing to 4 s.", "HSE06+SOC single point with band energies, 3 runs (28 atoms, 12 k-points, light settings): from 2.3 min (bands at 12 k-points) to 3.6 min (bands at 9 k-points) on 16 vCPUs, summing to 8.2 min.", "r²SCAN+SOC single point with band energies, 3 runs (28 atoms, 32 k-points, bands at 69 k-points): 2.1 to 3.3 min each on 16 vCPUs (Intel Xeon), summing to 8.5 min.", "BoltzTraP2, band interpolation and Boltzmann transport, 3 runs (28 atoms, 36 bands): from 30 s (294 irreducible k-points) to 33 s (156 irreducible k-points) on 4 vCPUs (Intel Xeon), summing to 94 s.", "BoltzTraP2, band interpolation and search for valleys (28 atoms, 36 bands, 93 irreducible k-points): 2 s on 4 vCPUs (Intel Xeon).", "Together these used 5.4 vCPU-hours."]}}